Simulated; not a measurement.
{"formula": "Pd", "space_group": "Fm-3m", "property": "optical response and colour of a metal", "method": {"name": "r²SCAN", "program": "dft", "known_error": "In our tests on 21 metals, its reflectance near 633 nm missed the measured one by 4 percentage points in the median, but by 19 to 28 in copper, TiN and AuAl₂, and in an earlier test by 38 in VN."}, "notes": ["The spectrum is that of independent particles, without local fields or spin–orbit coupling. The free electrons' damping isn't calculated, but taken as 0.1 eV. The transitions between bands are smeared by 0.1 eV, and their lifetimes, which would smooth peaks and dips, are left out.", "A reflectance is a flat surface's at normal incidence, and the colour is that of its mirror reflection in daylight. They and ε are means over polarisations. The film is free-standing and has that mean ε, and the sunlight is AM1.5G. The sphere is far smaller than the wavelength, and a value for a range is a mean over photon energy.", "These are the figures of the magnetic order that is given, and can change much with that order. The plasma energy and colour can be far off if the moments are false.", "The lowest plasmon is taken as the first energy at which ε₁ rises through zero with an ε₂ under 2, or under 5 if that zero is sharp. The strongest peak of energy loss can lie far higher."], "caution": "The crystal's structure or ground state is in some doubt; see the notes after the results.", "structure": {"cell": {"a": 3.912}, "sites": [["Pd", "4a", 0, 0, 0]], "relaxed_in": "r²SCAN", "starting_structure": "a calculated one from the Open Quantum Materials Database"}, "values": {"unscreened_plasma_energy_of_free_electrons_eV": 7.42, "lowest_plasmon_eV": 7.72, "interband_onset_eV": null, "reflectance_percent": {"450 nm": 70, "550 nm": 70, "633 nm": 73, "650 nm": 74}, "permittivity_at_633_nm": {"ε1": -17, "ε2": 19}, "interband_ε2": {"0.5 eV": 52, "0.75 eV": 48, "1 eV": 41, "1.25 eV": 34, "1.5 eV": 29, "2 eV": 18, "3 eV": 8.7, "5 eV": 5.0}, "plasmonic_quality_−ε1/ε2_at_633_nm": 0.89, "colour_CIELAB": {"L*": 87, "a*": 2, "b*": 1, "C*": 2}, "sunlight_absorbed_by_an_opaque_piece_percent": 24, "daylight_through_a_10_nm_film_percent": 22, "absorption_of_a_small_sphere_in_water_um2_per_um3": {"400 to 700 nm": 14, "700 to 1350 nm": 2.8}, "mean_interband_ε2_from_800_to_2500_nm": 40}, "measured": ["Measured: plasma energy 5.67 eV (from infrared Drude fit, optical).", "Measured: plasma energy 5.5 eV.", "Measured: plasma energy 6.5 eV (crystalline, Drude range up to 0.16 eV, damping 0.16 eV, optical)."], "ground_state": {"method": "r²SCAN", "program": "dft", "energy_above_hull_meV_per_atom": 0, "magnetic_order": "ferromagnetic"}, "notes_on_the_results": {"notes": ["With the transitions between bands, the lowest plasmon lies at 7.72 eV, where the mean ε₁ rises through zero and ε₂, with the free electrons' part, is 1.5.", "The mean ε₂ of the transitions between bands is already over 1 at 0.3 eV, the lowest energy that is looked at, so no onset is given. A clear window, in which it stays under 1 just above the plasmon, is looked for only where the plasmon lies under 5 eV.", "The absorption of a small sphere of it in water has no strong, clear peak between 0.5 and 5 eV, but rises to 104 μm² per μm³ by 5 eV. The sphere's plasmon needs ε₁ near −3.5 and a small ε₂.", "The remaining notes are on the crystal's structure and ground state.", "The crystal's relaxation began in space group R-3m with 1 atom in the primitive cell, and ended within 0.03 Å of the higher symmetry of space group Fm-3m.", "Learned potentials relaxed some other structures of this formula and put them higher, and DFT didn't calculate them, so one may still be lower.", "DFT often gives a metal weak moments that the real one lacks, so this one's may not be real."]}, "run_times": {"this_property": ["r²SCAN single point with independent-particle optics (1 atom, 24×24×24 k-mesh, 21 bands, k·p interpolation between the k-points, spin-polarised): 54 s on 4 vCPUs (AMD EPYC)."]}}